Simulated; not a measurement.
{"guest": "Zn", "face": "MnP-type RhSi(011)", "about": "Zn in place of Si, from the face inwards. That bears on whether it gathers at the face of a growing film of RhSi, or is buried in it. The face was cut from the crystal with a = 5.57, b = 3.11, c = 6.39 Å, with Si outermost.", "method": "Plane-wave PAW DFT in VASP 6.6.1, with its usual datasets at 450 eV. rev-vdW-DF2 made the structures, from the proposals of the learned potential PET-MAD. RPBE, BEEF-vdW and r²SCAN+rVV10 are single points on those, with all lengths scaled to each one's own lattice. The face is an ideal one, in a small cell with no other defect, and energies are electronic unless they say otherwise. The slab is Rh32Si32, 9.8 Å thick with its lowest 20 atoms held, in a cell of 0.79 nm² by 23.6 Å. Its k-mesh is 3×3 for structures and 4×4 shifted for energies, which are extrapolated from a Gaussian smearing of 0.2 eV, and have a dipole correction. The slab's runs have no spin, and each state was tested for a magnet from one start in rev-vdW-DF2. Against rev-vdW-DF2's, lengths are +0.8% in RPBE, +0.5% in BEEF-vdW, -0.5% in r²SCAN+rVV10. The guest is counted from solid Zn, and the atom that it replaces from solid Si, which needn't be in equilibrium with this compound.", "search": "One Si atom was replaced in each of 4 of its planes. At each site, PET-MAD relaxed 32 starts up to 1.5 Å off the site, and DFT the lowest one or two that stayed within 2.4 Å of it and left the other atoms on theirs. Any structure in which whole planes of the film had slid was set aside, even if lower, since these values are for the unfaulted film. The guest may be lower between the atoms, on top of the face, or where a neighbour has filled the site, none of which is sought here, and nor is any barrier.", "known_errors": ["Our check against measurements, mostly quoted ones, had only lone atoms in pure metals, with no halogen and only two on a lattice site. It added the interstitials' zero-point energies. For the deepest H's energy against the enthalpy of solution in the bulk, in 14 cases (H), rev-vdW-DF2 was off by a mean 0.11 eV (24% of their mean size), and by 21% in the changes between them, which met our mark. The first figure is 42% in RPBE, 52% in BEEF-vdW and 23% in r²SCAN+rVV10. For the face's state against the deepest, beside the enthalpy of segregation, in 15 cases (C, S, Si and H), rev-vdW-DF2 was off by a mean 0.29 eV (23% of their mean size), and by 56% in the changes between them, which missed our mark. The first figure is 25% in RPBE, 25% in BEEF-vdW and 30% in r²SCAN+rVV10. Those on a lattice site were off by 0.70 eV (50%) and 0.75 eV (79%), against measurements that we had marked beforehand as weak.", "In random samples, the differences between a case's states and tops moved by a mean 0.01 eV (1% of their mean size) and at most 0.10 eV, in 174 cases, with two more k-points each way in rev-vdW-DF2. Lone atoms' formation energies then moved by a mean 0.01 eV (1% of their mean size) and at most 0.14 eV, in 171 cases. The Bader charges' grid wasn't tested.", "Our DFT code, a second code with its own datasets, differed on the energies between states and tops by a mean 0.02 eV (1% of their mean size) and at most 0.14 eV, in 122 cases, and in r²SCAN+rVV10 by a mean 0.02 eV (1% of their mean size) and at most 0.15 eV, in 122 cases. It didn't repeat the formation energies.", "On lattice sites, a larger slab moved those differences in rev-vdW-DF2 by a mean 0.11 eV (13% of their mean size) and at most 0.53 eV, in 18 cases, and the formation energies by a mean 0.09 eV (5% of their mean size) and at most 0.59 eV, in 20 cases.", "Between the atoms, a larger slab moved those differences in rev-vdW-DF2 by a mean 0.08 eV (4% of their mean size) and at most 0.37 eV, in 9 cases, and the formation energies by a mean 0.05 eV (4% of their mean size) and at most 0.20 eV, in 9 cases.", "With three times the starts, on the same potential, 1 of 119 states and 1 of 15 tops were new or over 0.05 eV lower."], "sites": [{"site_under_the_outermost_atoms_Å": 0.0, "the_guest_lies": "in the site", "formation_energy_eV": {"rev-vdW-DF2": 0.75, "RPBE": 0.74, "BEEF-vdW": 0.62, "r²SCAN+rVV10": 0.87, "range": "0.25 eV, 34% of their mean size", "signs": "agree"}, "energy_over_that_at_4.2_Å_eV": {"rev-vdW-DF2": -0.75, "RPBE": -0.77, "BEEF-vdW": -0.81, "r²SCAN+rVV10": -0.69, "range": "0.12 eV, 16% of their mean size", "signs": "agree"}, "in_rev-vdW-DF2": {"move_off_the_site_Å": 0.31, "height_over_the_clean_face's_outermost_atoms_Å": 0.3, "nearest_neighbours_Å": {"Rh": [2.53, 2.56, 2.57, 2.6], "Si": [2.63]}, "bader_charge_e": 0.32, "largest_move_of_a_film_atom_Å": 0.12, "it_and_its_neighbours_Å": "Zn 0.00 0.00 0.30; Rh 2.32 0.46 -0.60; Rh -2.36 0.43 -0.57; Rh -0.21 2.28 -0.85; Rh 1.04 -2.07 -0.87; Si -1.31 -1.62 -1.31"}}, {"site_under_the_outermost_atoms_Å": 1.4, "the_guest_lies": "in the site", "formation_energy_eV": {"rev-vdW-DF2": 1.55, "RPBE": 1.56, "BEEF-vdW": 1.47, "r²SCAN+rVV10": 1.64, "range": "0.17 eV, 11% of their mean size", "signs": "agree"}, "energy_over_that_at_4.2_Å_eV": {"rev-vdW-DF2": 0.05, "RPBE": 0.04, "BEEF-vdW": 0.04, "r²SCAN+rVV10": 0.08, "range": "0.04 eV, of values near zero", "signs": "agree"}, "in_rev-vdW-DF2": {"move_off_the_site_Å": 0.08, "height_over_the_clean_face's_outermost_atoms_Å": -1.43, "nearest_neighbours_Å": {"Rh": [2.48, 2.52, 2.55, 2.55, 2.56, 2.56], "Si": [2.53, 2.86]}, "bader_charge_e": 0.29, "largest_move_of_a_film_atom_Å": 0.16, "it_and_its_neighbours_Å": "Zn 0.00 0.00 -1.43; Rh -2.34 -0.44 -0.75; Rh 0.25 -2.28 -0.41; Si 1.33 1.66 -0.07; Rh 2.44 -0.32 -0.76; Rh -0.95 2.18 -0.50; Rh 1.19 0.60 -3.62; Rh -1.03 -1.28 -3.40; Si 0.18 2.62 -2.55"}}, {"site_under_the_outermost_atoms_Å": 2.6, "the_guest_lies": "in the site", "formation_energy_eV": {"rev-vdW-DF2": 1.52, "RPBE": 1.49, "BEEF-vdW": 1.41, "r²SCAN+rVV10": 1.58, "range": "0.17 eV, 11% of their mean size", "signs": "agree"}, "energy_over_that_at_4.2_Å_eV": {"rev-vdW-DF2": 0.02, "RPBE": -0.02, "BEEF-vdW": -0.02, "r²SCAN+rVV10": 0.03, "range": "0.05 eV, of values near zero", "signs": "too near zero to tell"}, "in_rev-vdW-DF2": {"move_off_the_site_Å": 0.11, "height_over_the_clean_face's_outermost_atoms_Å": -2.47, "nearest_neighbours_Å": {"Rh": [2.51, 2.54, 2.55, 2.55, 2.59, 2.61], "Si": [2.68, 2.81, 2.91]}, "bader_charge_e": 0.39, "largest_move_of_a_film_atom_Å": 0.26, "it_and_its_neighbours_Å": "Zn 0.00 0.00 -2.47; Rh 0.28 1.18 -0.27; Rh 0.14 -2.40 -3.30; Rh -0.97 2.17 -3.39; Rh -1.00 -1.38 -0.57; Rh -2.28 -0.42 -3.62; Rh 2.32 -0.50 -3.55; Si 1.28 1.61 -4.19; Si 2.48 0.74 -1.38; Si 1.25 -0.96 -0.02"}}, {"site_under_the_outermost_atoms_Å": 4.2, "the_guest_lies": "in the site", "formation_energy_eV": {"rev-vdW-DF2": 1.5, "RPBE": 1.51, "BEEF-vdW": 1.43, "r²SCAN+rVV10": 1.55, "range": "0.12 eV, 8% of their mean size", "signs": "agree"}, "in_rev-vdW-DF2": {"move_off_the_site_Å": 0.09, "height_over_the_clean_face's_outermost_atoms_Å": -4.25, "nearest_neighbours_Å": {"Rh": [2.48, 2.53, 2.54, 2.54, 2.55, 2.55], "Si": [2.66, 2.67]}, "bader_charge_e": 0.33, "largest_move_of_a_film_atom_Å": 0.14, "it_and_its_neighbours_Å": "Zn 0.00 0.00 -4.25; Rh -0.12 2.36 -3.49; Rh 0.99 -2.22 -3.54; Rh -2.31 0.43 -3.29; Rh -0.07 -1.40 -6.36; Rh 2.33 0.34 -3.27; Rh 1.22 1.19 -6.15; Si -1.25 -1.70 -2.63; Si -2.27 -0.90 -5.33"}}], "run_times": ["rev-vdW-DF2 single points on a crystal at several volumes in VASP, 3 runs (2 to 8 atoms): 395 to 872 s each on 16 vCPUs (AMD EPYC).", "RPBE single points on a crystal at several volumes in VASP, 3 runs (2 to 8 atoms): 23 to 295 s each on 16 vCPUs (AMD EPYC).", "BEEF-vdW single points on a crystal at several volumes in VASP, 3 runs (2 to 8 atoms): 263 to 846 s each on 16 vCPUs (AMD EPYC, Intel Xeon).", "r²SCAN+rVV10 single points on a crystal at several volumes in VASP, 3 runs (2 to 8 atoms): 166 to 819 s each on 16 vCPUs (AMD EPYC).", "a search with the learned potential PET-MAD, 5 runs (64 atoms): 43 to 78 s each on 16 vCPUs (AMD EPYC).", "rev-vdW-DF2 relaxation of a slab in VASP, with the learned potential PET-MAD choosing the steps, 7 runs (64 atoms): 615 to 1,295 s each on 16 vCPUs (AMD EPYC, Intel Xeon).", "rev-vdW-DF2 single point on a slab in VASP, with Bader's charges by critic2, 5 runs (64 atoms): 461 to 832 s each on 16 vCPUs (AMD EPYC).", "RPBE, BEEF-vdW and r²SCAN+rVV10 single points on a slab in VASP, 5 runs (64 atoms): 2,748 to 4,243 s each on 16 vCPUs (AMD EPYC, Intel Xeon).", "rev-vdW-DF2 test for spin in VASP, 5 runs (64 atoms): 1,634 to 5,613 s each on 16 vCPUs (AMD EPYC, Intel Xeon)."]}